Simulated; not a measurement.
{"formula": "Ba2Sr", "space_group": "P-3m1", "property": "magnetic ground state among collinear orders", "method": {"name": "r²SCAN", "program": "dft", "known_error": "On metals with no moment on V to Ni or in an f shell in our tests, it told rightly whether a magnet has a net moment or is an antiferromagnet in 4 of 7, gave moments to 7 of 18 that have no magnetic order, and made weak magnets' moments several times too large. Its competing phases and elements may have used any of our builds. Put on one zero, their energies agreed within 0.13 meV per atom in nine of ten, but about one magnetic run in fifty ended in another state."}, "notes": ["The moments are spins alone, and a site's is that within a sphere whose radius is about 0.4 of its atom's shortest bond."], "caution": "Some of these results are doubtful; see the notes after them.", "values": {"magnetic_order": "antiferromagnetic", "kind_of_order_is_decided_in_this_method": true, "net_moment_μB_per_formula_unit": 0.0}, "structure": {"cell": {"a": 7.115, "c": 4.305}, "sites": [["Ba", "2d", "1/3", "2/3", 0.337], ["Sr", "1a", 0, 0, 0]], "relaxed_in": "r²SCAN", "starting_structure": "a calculated one from the Alexandria database"}, "ground_state": {"method": "r²SCAN", "program": "dft", "energy_above_hull_meV_per_atom": 3}, "notes_on_the_results": {"notes": ["By their coarse meshes of k-points, the list's energies can be several meV off.", "Spins are parallel out to 4.31 Å, and opposed in 2/3 of the Ba–Ba pairs at 4.34 Å and in 1/3 of the Ba–Sr pairs at 4.36 Å. The spins form (100) layers 2.1 Å apart, three up and three down. DFT often gives a metal weak moments that the real one lacks, so this one's may not be real.", "This is the lowest state found from five collinear starts. The list's distances and energies, per Ba or Sr atom, are from rougher runs with fewer k-points, on the structure relaxed from parallel spins. With the two compared states relaxed and with the full k-points, this state lies 11.6 meV per Ba or Sr atom below parallel spins.", "In its magnetic order, a distortion strains the crystal by up to 1.4% and shifts atoms by up to 0.02 Å, which is averaged out in the structure that is given."]}}